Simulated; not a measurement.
{"formula": "ZnSiAsP", "space_group": "Cc", "property": "point defect", "of": {"defect": "Si vacancy"}, "method": {"name": "r²SCAN supercell at one k-point, searched from several starting structures in PBEsol, corrected for its size, and set against HSE06's band edges", "program": "VASP 6.6.1, with our DFT code for the band edges and the permittivity, and pydefect 0.10.1 for the correction"}, "notes": ["Charges from +2 to −4 were calculated, in a supercell of 48 atoms whose images lie 10.2 Å apart. There, at one mean-value k-point, away from Γ, VASP relaxed 51 defect structures with PBEsol, and then, with r²SCAN, the best at each charge that the defect held. A relaxation stops, often at its first step in the second functional, once it is predicted to gain under 4 meV more in the first or 8 meV in the second, and that gain is counted. One that runs out of steps may have up to 50 meV left. The size correction (after Kumagai and Oba) uses a static permittivity of 11.8 to 12.0 by axis.", "The remaining notes are on the crystal's structure and ground state.", "The gap in r²SCAN is typically 20 to 30% too narrow, by our tests."], "caution": "Some of these results are doubtful; see the notes after them.", "values": {"host_band_gap_eV": 1.81, "stable_charges": [2, 1, 0, -3, -4], "further_charges_may_be_stable": true, "transition_levels": [{"charges": "+2/+1", "above_valence_band_eV": 0.25, "below_conduction_band_eV": 1.56}, {"charges": "+1/0", "above_valence_band_eV": 0.45, "below_conduction_band_eV": 1.36}, {"charges": "0/-3", "above_valence_band_eV": 1.4, "below_conduction_band_eV": 0.41}, {"charges": "-3/-4", "above_valence_band_eV": 1.76, "below_conduction_band_eV": 0.05}], "formation_energy_with_fermi_level_at_valence_band_top_eV": {"+2": 1.61, "+1": 1.86, "0": 2.31, "-1": 4.05, "-2": 5.12, "-3": 6.5, "-4": 8.26}, "formation_energy_with_fermi_level_in_mid_gap_eV": 2.31, "growth_for_these_energies": {"favours_the_defect": "most", "chemical_potentials_from_elements_at_0_K_eV": {"Si": -0.45}, "in_equilibrium_with": ["solid ZnSiAs₂ from the Materials Project", "solid ZnAs₂ from the Materials Project"]}, "opposite_growth": {"chemical_potentials_from_elements_at_0_K_eV": {"Si": 0.0}, "in_equilibrium_with": ["elemental Si"], "adds_to_formation_energy_eV": 0.45}, "unpaired_electrons": {"+2": 0, "+1": 1, "0": 0, "-3": 1, "-4": 0}, "capture_of_a_carrier": {"charge_before": 1, "captures": "electron", "zero_phonon_line_eV": 1.36, "relaxation_energy_eV": 0.66, "mean_phonon_energy_meV": null, "huang_rhys_factor": null, "classical_barrier_to_nonradiative_capture_eV": null, "emission_peak_if_radiative_eV": 0.69, "emission_width_at_300_K_eV": 0.45}}, "structure": {"cell": {"a": 7.771, "b": 7.766, "c": 6.576, "beta": 125.75}, "sites": [["Zn", "4a", 0, 0.1338, 0], ["Si", "4a", 0.0137, 0.3803, 0.4998], ["As", "4a", 0.1403, 0.1307, 0.7499], ["P", "4a", 0.1256, 0.3842, 0.2502]], "relaxed_in": "r²SCAN", "starting_structure": "a calculated one from the Open Quantum Materials Database"}, "ground_state": {"method": "r²SCAN", "program": "our DFT code", "energy_above_hull_meV_per_atom": 4, "magnetic_order": "none"}, "notes_on_the_results": {"notes": ["Aligned by the mean electrostatic potential, HSE06's valence-band top lies 0.27 eV below r²SCAN's, and its conduction-band bottom 0.11 eV above r²SCAN's, whose gap is 1.43 eV with the supercell's settings. Unless it is said below, a deep level stays put while those edges move, so its depth changes by that edge's shift.", "The level (0/−3) takes more than one electron at once (negative U), and there the charge −1 lies 0.34 eV higher and −2 lies 0.01 eV higher.", "At a charge of −4, its 2 nearest P (at first 2.26 Å away) move about 0.15 Å inwards, and its 2 nearest As (at first 2.36 Å away) move about 0.25 Å inwards. At a charge of −3, with one unpaired electron and 48% of the atoms' spin on one As, its 2 nearest P (at first 2.26 Å away) move about 0.1 Å inwards, and its 2 nearest As (at first 2.36 Å away) move by up to 0.3 Å inwards. At a charge of 0, one As atom nearby moves 2.1 Å, into the empty site, and then has 2 P at 2.38 Å and 1 As at 2.49 Å. At a charge of +1, with one unpaired electron and 48% of the atoms' spin on one Si, one As atom nearby moves 2.1 Å, into the empty site, and then has 2 P at 2.37 Å and 1 As at 2.46 Å. At a charge of +2, one As atom nearby moves 2.1 Å, into the empty site, and then has 2 P at 2.37 Å and 1 As at 2.46 Å.", "These energies put the crystal 4 meV per atom above its competing phases of other formulas, which is within the functional's error, so it is taken as level with them, which narrows the chemical potentials' range or fixes them.", "At a charge of +1 the defect can capture an electron from the conduction-band bottom, which frees 1.36 eV. The atoms then rearrange, by 25.8 amu^½ Å in mass-weighted distance, and give 0.66 eV to phonons, so the emission peaks at 0.69 eV. Of that relaxation, 0.02 eV is the correction for the cell's size, mostly for the ions' polarisation beyond it. The motion and its forces are only those within the cell. An atom moves by 1.5 Å or more, so that distance is too long if a like site lies nearer. By the forces that set off that motion, the phonons' mean energy is 24 meV, and so the Huang–Rhys factor is 28. That makes the band 0.29 eV wide at half its height in the cold, and 0.45 eV at 300 K. The two states' parabolas cross 0.18 eV up, which is the classical barrier to capture without light. Any error in HSE06's gap passes into these energies. One pair of parabolas doesn't describe so long a move, so the phonons' energy, the Huang–Rhys factor and the barrier can't be trusted. In our tests in GaN, this method's emission peaks were 0.15 to 0.9 eV too low.", "At a charge of −2 or above, the vacancy's holes can bond the anions around it in many ways. So further starting structures brought those anions together, or moved one towards the empty site. The most promising new structures, if any, were also relaxed in r²SCAN, and count where it finds them clearly lower. A still lower one isn't ruled out. That near the valence-band top, and at so high a charge, (+2/+1) may not lie in the gap at all, given the error of the correction for the cell's size. That near the conduction-band bottom, and at so high a charge, (−3/−4) may not lie in the gap at all, given the error of the correction for the cell's size.", "The size correction reaches 3.3 eV, so the energy at a charge of −3 and −4 is less sure. The level (+2/+1) lies inside r²SCAN's own valence band, and would leave the gap if it moved with that edge to HSE06's. The level (−3/−4) lies inside r²SCAN's own conduction band, and would leave the gap if it moved with that edge to HSE06's. The charge +1 is stable by only 0.10 eV, which is within this method's error, so it may not be stable at all. At a charge of 0, +1 and +2 it has in effect become As on Si's site beside a vacancy of As. No barrier to that change was calculated, so a plain vacancy may persist, with other levels. Only the nearest neighbours are listed, so longer bonds may be left out."], "on_the_method": {"known_error": "This sort of defect wasn't checked systematically, but donors' levels deeper than 0.1 eV were 0.4 eV from measured ones on average, and anion vacancies' 0.6 eV; formation energies were 0.5 eV off for Schottky and Frenkel pairs, nearly all in halides, and a like calculation of neutral oxygen vacancies was 0.8 eV off."}}, "run_times": {"this_property": ["Our DFT code, r²SCAN single point (8 atoms, 60 k-points): 10 s on 4 vCPUs (AMD EPYC).", "Our DFT code, HSE06 single point with band energies (8 atoms, 100 k-points, bands at 3 k-points): 83 s on 16 vCPUs (AMD EPYC).", "Our DFT code, r²SCAN single point with band energies (8 atoms, 128 k-points, bands at 4 k-points): 17 s on 4 vCPUs (AMD EPYC).", "Our DFT code, r²SCAN DFPT Γ-point phonons, permittivity and Born charges with their ground state (8 atoms, 128 k-points, 432-point k-mesh for the density and further k-points of its own for the field's response): 75 s on 16 vCPUs (AMD EPYC).", "pydefect, finite-size charge corrections, 47 runs: 2 to 3 s each on 4 vCPUs (AMD EPYC), summing to 1.7 min.", "Its runs, timed or not, include those on the perfect crystal, and any on an element, but not those behind its hull of competing phases."]}}